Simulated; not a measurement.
{"formula": "CeMoO4Cl", "space_group": "Pc", "property": "relaxed structure and ground state", "method": {"name": "revPBE+D3", "program": "dft", "in_general": "The crystal is relaxed with density functional theory in a plane-wave PAW code, using revPBE+D3, with spin. That is revPBE, a GGA functional, with the D3(BJ) correction for dispersion forces. DFT starts from a learned potential's guess (PET-MAD or PET-OMat) where that lies near the starting structure, and from the starting structure too where the guess goes far. A few collinear magnetic orders are tried wherever a moment survives, and the relaxation keeps the starting symmetry unless such an order lowers it. All this is at 0 K, for perfectly ordered crystals, without zero-point energy, spin–orbit coupling or a Hubbard U.", "caveats": ["The ground state's runs didn't search the filling of the open d or f shell, so a state of lower energy, perhaps with a gap, may have been missed."]}, "notes": ["Ce's 4f electrons are in the valence. Functionals often place such levels poorly, and we haven't tested revPBE+D3 on them."], "values": {"volume_Å3_per_atom": 15.52, "density_g_per_cm3": 5.13, "formation_energy_eV_per_atom": -2.388, "band_gap_eV": 0.09, "least_direct_gap_eV": 0.11, "magnetic_order": "ferromagnetic", "net_spin_moment_μB_per_formula_unit": 1.0, "largest_atomic_spin_moment_μB": 0.81}, "structure": {"cell": {"a": 9.582, "b": 5.845, "c": 7.761, "beta": 90.1}, "sites": [["Ce", "2a", 0, 0.0589, 0], ["Ce", "2a", 0.4186, 0.4405, 0.2489], ["Mo", "2a", 0.5645, 0.0015, 0.0273], ["Mo", "2a", 0.8539, 0.4943, 0.776], ["O", "2a", 0.47, 0.2716, 0.5328], ["O", "2a", 0.4769, 0.2657, 0.9635], ["O", "2a", 0.5501, 0.0727, 0.2545], ["O", "2a", 0.6729, 0.5087, 0.2464], ["O", "2a", 0.7454, 0.0152, 0.5009], ["O", "2a", 0.8674, 0.4253, 0.0041], ["O", "2a", 0.9423, 0.2279, 0.2839], ["O", "2a", 0.948, 0.235, 0.7141], ["Cl", "2a", 0.188, 0.4843, 0.9977], ["Cl", "2a", 0.2304, 0.0122, 0.2506]], "relaxed_in": "revPBE+D3", "starting_structure": "a measured one from the Crystallography Open Database", "before_relaxation": {"space_group": "Pc", "cell": {"a": 9.551, "b": 5.793, "c": 7.95, "beta": 90.01}, "sites": [["Ce", "2a", 0, 0.0497, 0], ["Ce", "2a", 0.414, 0.4504, 0.2494], ["Mo", "2a", 0.5642, 0.002, 0.0349], ["Mo", "2a", 0.8492, 0.4941, 0.7833], ["O", "2a", 0.4694, 0.2714, 0.5238], ["O", "2a", 0.4751, 0.2634, 0.9682], ["O", "2a", 0.5465, 0.0702, 0.2514], ["O", "2a", 0.6711, 0.4984, 0.2404], ["O", "2a", 0.7446, 0.0269, 0.5009], ["O", "2a", 0.8568, 0.4391, 0.0015], ["O", "2a", 0.9351, 0.2304, 0.2746], ["O", "2a", 0.9403, 0.239, 0.7199], ["Cl", "2a", 0.1822, 0.4896, 0.9986], ["Cl", "2a", 0.2301, 0.0092, 0.2474]]}}, "measured": ["Measured at 297 K: a = 9.551 Å, b = 5.793 Å, c = 7.950 Å and β = 90.01° (Jiao et al., Dalton Transactions, 2023; COD 7714750). The relaxed volume is 1.2% smaller. In the measured cell, the relaxed fractional coordinates put every atom within 0.11 Å of its measured place."], "notes_on_the_results": {"notes": ["Relaxed CeMoO₄Cl: space group Pc, 28 atoms in the primitive cell, 15.52 Å³ per atom, 5.13 g/cm³", "Neighbours: Ce1 and Ce2 have 6 O at 2.43 to 2.50 Å and 3 Cl at 2.95 to 3.09 Å [1 more Cl at 3.80 to 3.81 Å]. Mo1 and Mo2 have 5 O (4 at 1.75 to 1.84 and 1 at 2.17 Å) [MoO₅ trigonal bipyramid]. O1, O2, O7 and O8 have 1 Mo at 1.83 to 1.84 Å and 2 Ce at 2.43 to 2.50 Å. O3 and O6 have 2 Mo (1 at 1.82 and 1 at 2.17 Å) (154° apart) and 1 Ce at 2.49 Å. O4 and O5 have 1 Mo at 1.75 Å and 1 Ce at 2.47 to 2.48 Å. Cl1 and Cl2 have 3 Ce at 2.95 to 3.09 Å. The shortest Ce–Mo distance is 3.38 Å, Mo–Mo 3.88 Å and Ce–Ce 3.94 Å.", "DFT ends in this structure both from the starting structure and from a learned potential's guess.", "Formation energy: −2.388 eV per atom, from fcc Ce (space group Fm-3m), bcc Mo (space group Im-3m), O₂ molecules and Cl₂ molecules.", "Magnetism: undecided, since the lowest states are too close to rank with confidence. One has opposed spins and no net moment, and the results here are for another, which is ferromagnetic, with a net moment of 1.00 μB per formula unit (μ₀M = 0.107 T). The moments within atomic spheres, whose radii are about 0.4 of each atom's shortest bond and so grow with it, are Ce1 0.81, Ce2 0.81, Mo1 0.06, Mo2 0.06 μB.", "This is the lowest state found from 17 collinear starts. On the structure relaxed from parallel spins, rougher runs with fewer k-points give the states these energies in meV per Ce, by the share of pairs that are opposed: parallel, 0; none of Ce1–Ce1 at 3.94 Å, none of Ce2–Ce2 at 3.94 Å, none of Ce1–Ce2 at 4.98 Å and all at 6.31 Å, +0.7; none of Ce1–Ce1 at 3.94 Å, none of Ce2–Ce2 at 3.94 Å, all of Ce1–Ce2 at 4.98 Å and all at 6.31 Å, +1.2; all of Ce1–Ce1 at 3.94 Å, all of Ce2–Ce2 at 3.94 Å, none of Ce1–Ce2 at 4.98 Å and none at 6.31 Å, +1.8. The list leaves out further states, from +2.0 up.", "Band gap (revPBE+D3): 0.09 eV, indirect, from the zone-boundary point k = (0.5, 0, 0) to the zone-boundary point k = (0.5, 0.5, 0). Both edges belong to the majority spin. The least direct gap within one spin is 0.11 eV, at the zone-boundary point k = (0.5, 0.5, 0). Here k is in the reciprocal axes of the conventional cell."]}, "run_times": {"this_calculation": ["The learned potential PET-MAD, first guess at the structure, which DFT may not use (28 atoms): 16 s on 4 vCPUs (AMD EPYC).", "revPBE+D3 single point, 3 runs (28 atoms): from 17 s (48 k-points, light settings) to 3.3 min (24 k-points, spin-polarised) on 4 vCPUs (AMD EPYC), summing to 6.5 min.", "revPBE+D3 single point, 20 runs (spin-polarised): from 48 s (28 atoms, 48 k-points, light settings) to 10 min (28 atoms, 200 k-points) on 16 vCPUs, summing to 57 min.", "revPBE+D3 single point (56 atoms, 100 k-points, spin-polarised): 69 min on 32 vCPUs (AMD EPYC).", "revPBE+D3 relaxation, 3 runs (28 atoms, spin-polarised): from 1.9 min (48 k-points, 2 steps) to 14 min (90 k-points, 19 steps) on 16 vCPUs (AMD EPYC), summing to 25 min.", "revPBE+D3 relaxation, with its SCF unconverged (28 atoms, 24 k-points, spin-polarised, 1 step): 3.0 min on 16 vCPUs (AMD EPYC).", "revPBE+D3 single point, with its SCF unconverged (56 atoms, 100 k-points, spin-polarised): 24 min on 16 vCPUs (AMD EPYC).", "revPBE+D3 single point with band energies, 2 runs (28 atoms, 200 k-points, spin-polarised): 5.0 min (bands at 45 k-points) and 6.8 min (bands at 165 k-points) on 16 vCPUs (AMD EPYC).", "s-dftd3, D3 dispersion energies at several volumes (28 atoms): 1 s on 4 vCPUs (AMD EPYC).", "Together these used 69 vCPU-hours."]}}